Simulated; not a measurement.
{"formula": "GdI3·9H2O", "space_group": "Pmmn", "property": "relaxed structure and formation energy", "method": {"name": "r²SCAN+rVV10", "program": "dft", "known_error": "On molecular and organic crystals with hydrogen in our tests, none with a Hubbard U, it put 14 formation energies 0.1 eV per atom below their measured enthalpies, and made volumes 5% too small, on average. Its competing phases and elements may have used any of our builds. Put on one zero, their energies agreed within 0.13 meV per atom in nine of ten, but about one magnetic run in fifty ended in another state."}, "notes": ["The values with spin–orbit coupling rest on a further run, with no atom moved and the spins started along c. All the others leave it out.", "The hull is built from a list of measured and predicted phases of these elements, in the same method. Most of those were relaxed by a learned potential and then loosely by DFT, which in a few left the potential's cell as it was.", "The formation energy leaves out zero-point energy, which matters with so much hydrogen.", "The cohesive energy is relative to free atoms, and not to free molecules.", "A label such as O1 counts that element's sites, in the structure's order.", "Our list of phases has no other structure of this formula, so none was compared.", "In a crystal of molecules, the gap in r²SCAN+rVV10 was typically 35 to 45% narrower than by G₀W₀ in our tests.", "With spin–orbit coupling a gap in r²SCAN+rVV10 is usually too narrow, so it needn't be nearer the real one than the gap without.", "r²SCAN+rVV10 can choose the wrong magnetic order, or give one to a crystal that really has none."], "caution": "Some of these results are doubtful; see the notes after them.", "values": {"formation_energy_eV_per_atom": -1.187, "energy_above_hull_meV_per_atom": 0, "cohesive_energy_eV_per_atom": 3.65, "band_gap_eV": 3.97, "gap_is_direct": true, "least_direct_gap_eV": 3.97, "density_g_per_cm3": 2.97, "volume_Å3_per_atom": 12.64, "magnetic_order": "ferromagnetic", "kind_of_order_is_decided_in_this_method": false, "net_moment_μB_per_formula_unit": 7.0, "formation_energy_with_spin_orbit_eV_per_atom": -1.184, "band_gap_with_spin_orbit_eV": 3.6, "dimensions_of_bonding": 0, "is_polar": false, "nearest_neighbours_Å": {"O–H": 0.97, "Gd–O": 2.41, "H–I": 2.47}, "neighbours": {"Gd": "9 O (4 at 2.41, 4 at 2.44 and 1 at 2.45 Å)", "O1, O2, O3 and O4": "2 H at 0.97 to 0.98 Å (105 to 107° apart) and 1 Gd at 2.41 to 2.45 Å", "H1": "1 O at 0.98 Å, facing 1 I at 2.47 Å (O–H···I 169°)", "H2, H3, H4, H5 and H6": "1 O at 0.97 to 0.98 Å, facing 1 I at 2.53 to 2.70 Å (O–H···I 161 to 173°)", "I1": "4 H at 2.61 Å", "I2": "4 H (1 at 2.47, 1 at 2.53 and 2 at 2.56 Å)"}, "lowest_mixture_of_other_formulas": [{"formula": "(H3O)I·3H2O", "space_group": "P2_1", "share_of_atoms": 0.903, "formation_energy_eV_per_atom": -0.954, "structure_is_by_analogy": true}, {"formula": "GdOI", "space_group": "P4/nmm", "share_of_atoms": 0.097, "formation_energy_eV_per_atom": -2.996, "structure_is_by_analogy": true}], "energy_above_that_mixture_meV_per_atom": -35}, "measured": ["Measured at an unlisted temperature: a = 7.902 Å, b = 11.470 Å and c = 8.923 Å (Australian Journal of Chemistry 53, 867, 2000; COD 1525773). The relaxed volume is 3.1% smaller. In the measured cell, the relaxed fractional coordinates put every atom but H within 0.11 Å of its measured place, and every H within 0.28 Å. A measured place of H is often rough, above all where it was found with X-rays, which hardly see H and put it too near the atom that it is bonded to.", "Measured: volume 13.04 Å³/atom (diffraction)."], "structure": {"origin_choice": 2, "cell": {"a": 7.796, "b": 11.461, "c": 8.771}, "sites": [["Gd", "2a", 0.25, 0.25, 0.1578], ["O", "2a", 0.25, 0.25, 0.8784], ["O", "4e", 0.25, 0.063, 0.2907], ["O", "4f", 0.0431, 0.25, 0.3659], ["O", "8g", 0.0364, 0.1195, 0.0546], ["H", "4e", 0.25, 0.0532, 0.4013], ["H", "4e", 0.25, 0.1815, 0.8124], ["H", "4e", 0.25, 0.5157, 0.2498], ["H", "8g", 0.03, 0.6822, 0.6177], ["H", "8g", 0.0357, 0.6468, 0.0291], ["H", "8g", 0.0397, 0.5768, 0.8768], ["I", "2b", 0.25, 0.75, 0.2144], ["I", "4e", 0.25, 0.5107, 0.6704]], "relaxed_in": "r²SCAN+rVV10", "before_relaxation": {"source": "a measured one from the Crystallography Open Database", "space_group": "Pmmn", "origin_choice": 2, "cell": {"a": 7.902, "b": 11.47, "c": 8.923}, "sites": [["Gd", "2a", 0.25, 0.25, 0.1642], ["O", "2a", 0.25, 0.25, 0.8887], ["O", "4e", 0.25, 0.0617, 0.2945], ["O", "4f", 0.0429, 0.25, 0.3672], ["O", "8g", 0.0359, 0.1206, 0.0635], ["H", "4e", 0.25, 0.042, 0.394], ["H", "4e", 0.25, 0.193, 0.83], ["H", "4e", 0.25, 0.506, 0.249], ["H", "8g", 0.008, 0.694, 0.637], ["H", "8g", 0.025, 0.658, 0.02], ["H", "8g", 0.03, 0.599, 0.882], ["I", "2b", 0.25, 0.75, 0.2022], ["I", "4e", 0.25, 0.5068, 0.6707]]}}, "notes_on_the_results": {"notes": ["DFT reaches this structure both by itself and after a learned potential has taken the relaxation's first steps. No distortion of lower symmetry was looked for, except any that an order of spins or orbitals brings, so the crystal may be unstable against one.", "The strongest bonds, judged by their lengths, form separate GdO₉H₁₈ groups and single I atoms, and the shortest contact between those is H–I at 2.47 Å. Between atoms other than H it is O–O at 2.96 Å.", "The formation energy is relative to ferromagnetic hcp Gd, O₂ molecules, H₂ molecules and solid I₂.", "The relaxed crystal is itself among the listed phases, one from the Materials Project, and the Materials Project or the COD lists a sample in its space group.", "The magnetic order is undecided, since the lowest states are too close to rank with confidence. The spins lie 7.5 Å or more apart and hardly couple, so they would be paramagnetic at all but the lowest temperatures.", "The band gap is direct, at the zone-boundary point k = (0, 0, 0.5). Both edges of the gap belong to the minority spin. Here k is in the reciprocal axes of the conventional cell.", "Its band edges weren't searched for again with spin–orbit coupling, so its gap with that may be too wide."]}, "run_times": {"relaxation_and_ground_state": ["The learned potential PET-OMat, first guess at the structure, which DFT may not use (62 atoms): 27 s on 4 vCPUs (AMD EPYC).", "r²SCAN+rVV10 single point, 9 runs (spin-polarised): from 15 s to 43 s (both of those: 124 atoms, 8 k-points, light settings) on 16 vCPUs, summing to 3.8 min.", "r²SCAN+rVV10 relaxation, 5 runs (62 atoms, spin-polarised): from 30 s (8 k-points, 6 steps) to 1.7 min (72 k-points, 2 steps) on 16 vCPUs (Intel Xeon), summing to 5.4 min.", "r²SCAN+rVV10 single point with band energies, 3 runs (62 atoms, spin-polarised): from 17 s (8 k-points, bands at 16 k-points) to 2.3 min (72 k-points, bands at 49 k-points) on 16 vCPUs, summing to 4.4 min.", "r²SCAN+rVV10+SOC single point with band energies (62 atoms, 8 k-points, bands at 16 k-points): 1.9 min on 16 vCPUs (Intel Xeon).", "Together these used 4.1 vCPU-hours."]}}